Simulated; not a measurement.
{"formula": "LaZn2Al3", "space_group": "C2/m", "property": "relaxed structure and formation energy", "method": {"name": "r²SCAN", "program": "dft", "known_error": "On alloys and other crystals with few anions or none in our tests, it missed measured formation enthalpies by 0.05 eV per atom and volumes by 1.5% on average. Its competing phases and elements may have used any of our builds. Put on one zero, their energies agreed within 0.13 meV per atom in nine of ten, but about one magnetic run in fifty ended in another state."}, "notes": ["A learned potential took the relaxation's first steps, and DFT finished it. No distortion of lower symmetry was looked for, except any that an order of spins or orbitals brings, so the crystal may be unstable against one.", "The hull is built from a list of measured and predicted phases of these elements, in the same method. Most of those were relaxed by a learned potential and then loosely by DFT, which in a few left the potential's cell as it was.", "The states at the Fermi level are averaged over about 0.1 eV.", "A label such as Zn1 counts that element's sites, in the structure's order.", "The formation energy is relative to double hcp La, hcp Zn and fcc Al.", "Our list of phases has no other structure of this formula, so none was compared."], "values": {"formation_energy_eV_per_atom": -0.342, "energy_above_hull_meV_per_atom": 81, "cohesive_energy_eV_per_atom": 3.28, "band_gap_eV": 0.0, "states_at_fermi_level_per_eV_per_atom": 0.3, "unenhanced_sommerfeld_coefficient_mJ_per_K2_per_mol_of_atoms": 0.72, "density_g_per_cm3": 4.99, "volume_Å3_per_atom": 19.43, "magnetic_order": "none", "dimensions_of_bonding": 3, "is_polar": false, "nearest_neighbours_Å": {"Zn–Zn": 2.39, "Zn–Al": 2.51, "La–Zn": 3.15}, "neighbours": {"La": "7 Zn at 3.15 to 3.37 Å and 8 Al at 3.42 to 3.57 Å", "Zn1": "6 Al at 2.58 to 2.77 Å and 3 La (2 at 3.15 and 1 at 3.37 Å)", "Zn2": "1 Zn at 2.39 Å, 4 Al (1 at 2.51, 2 at 2.57 and 1 at 2.58 Å) and 4 La (2 at 3.25 and 2 at 3.29 Å)", "Al1": "3 Zn (2 at 2.57 and 1 at 2.65 Å), 7 Al at 2.74 to 3.08 Å and 2 La at 3.44 and 3.48 Å [1 more Zn at 3.45 Å]", "Al2": "4 Zn (2 at 2.58 and 2 at 2.77 Å), 5 Al (1 at 2.72, 2 at 2.86 and 2 at 2.98 Å) and 3 La (2 at 3.42 and 1 at 3.50 Å) [distorted cuboctahedron]", "Al3": "3 Zn (1 at 2.51 and 2 at 2.59 Å), 6 Al at 2.72 to 3.21 Å and 3 La (2 at 3.49 and 1 at 3.57 Å)"}, "lowest_mixture_of_other_formulas": [{"formula": "LaZn2Al2", "space_group": "I4/mmm", "share_of_atoms": 0.833, "formation_energy_eV_per_atom": -0.507, "structure_is_from": "the Materials Project"}, {"formula": "Al", "share_of_atoms": 0.167}], "energy_above_that_mixture_meV_per_atom": 81}, "structure": {"cell": {"a": 15.726, "b": 4.217, "c": 7.768, "beta": 115.15}, "sites": [["La", "4i", 0.1516, 0, 0.0784], ["Zn", "4i", 0.1932, 0, 0.6869], ["Zn", "4i", 0.4825, 0, 0.8342], ["Al", "4i", 0.0367, 0, 0.3685], ["Al", "4i", 0.318, 0, 0.5533], ["Al", "4i", 0.4025, 0, 0.3123]], "relaxed_in": "r²SCAN", "before_relaxation": {"source": "a calculated one from the Alexandria database", "space_group": "C2/m", "cell": {"a": 15.582, "b": 4.309, "c": 7.819, "beta": 114.99}, "sites": [["La", "4i", 0.1522, 0, 0.0825], ["Zn", "4i", 0.1907, 0, 0.6873], ["Zn", "4i", 0.4808, 0, 0.8332], ["Al", "4i", 0.031, 0, 0.3621], ["Al", "4i", 0.3181, 0, 0.5502], ["Al", "4i", 0.3949, 0, 0.2919]]}}, "notes_on_the_results": {"notes": ["No lower state came from starting with parallel spins."]}, "run_times": {"relaxation_and_ground_state": ["The learned potential PET-MAD, first guess at the structure, which DFT may not use (12 atoms): 7 s on 4 vCPUs (Intel Xeon).", "r²SCAN single point, 2 runs (12 atoms): 9 s (144 k-points, light settings) and 12 s (48 k-points, spin-polarised) on 4 vCPUs (Intel Xeon).", "r²SCAN single point, 3 runs (12 atoms): from 9 s (144 k-points, spin-polarised, light settings) to 11 s (432 k-points) on 16 vCPUs (Intel Xeon), summing to 31 s.", "r²SCAN relaxation, 2 runs (12 atoms): 16 s (432 k-points, 4 steps) and 23 s (200 k-points, 7 steps) on 16 vCPUs (Intel Xeon).", "r²SCAN single point with band energies (12 atoms, 200 k-points, bands at 282 k-points): 17 s on 16 vCPUs (Intel Xeon).", "Together these used 25 vCPU-minutes."]}}